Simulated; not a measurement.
{"material": "amorphous Ca₀.₇Si₀.₃O₁.₃ on Ga₂AsP", "family": "amorphous insulators on silicon, germanium and other cubic channels", "design": {"channel": "Ga2AsP", "host": "Ca", "guest": "Si", "share": 0.3, "nitrogen": 0}, "what": "one periodic stack of amorphous Ca₀.₇Si₀.₃O₁.₃ and Ga₂AsP(001), with two interfaces", "formula": "Ca42Ga48As20O90P20Si18", "method": "A stack is periodic, with two abrupt interfaces on Ga₂AsP(001), and has no native oxide, interlayer, hydrogen or fixed charge. Both of the channel's faces end in Ga. The insulator has just enough extra anions to take the electrons of the faces' cut bonds. The channel is an unstrained, ordered cell of eight atoms, and not a random alloy. The insulator was melted and quenched between the faces by the learned potential PET-MAD, with every mass set to 25 u, under restraints that keep the channel whole, its back bonds free of anions, the anions apart and the film unpolarised. Then r²SCAN relaxed it for up to about eight steps at one k-point, with the channel's inner planes held, and lined up the two sides by the potentials at their atoms. The insulator's edges are medians over 6 cells of the glass alone, which PET-MAD quenched and r²SCAN relaxed. They are from PBE0 with 1/ε∞ of exact exchange, in one snapshot of PET-MAD's zero-point and 300 K vibrations. The channel's edges are HSE06's at r²SCAN's lattice, with the valence edge raised as spin–orbit coupling raises r²SCAN's. The code is our DFT code, but for the channel's lattice and spin–orbit shift and the glass's ε∞, which are VASP's.", "check_against_measurements": {"summary": "This method failed its check, against internal photoemission from one group on 12 channels and photoemission from seven groups on silicon. Between channels, a change in the insulator's conduction edge over the channel's valence edge was 0.68 eV off (root mean square), where 0.5 was allowed and predicting no change gives 0.70. A change of insulator was 0.69 eV off for electrons, against 0.64, and 0.87 for holes, against 0.92. Without silica, both were about twice as far off as predicting no change. Against internal photoemission, the conduction edges of insulators other than silica lay 0.5 eV too low on silicon, on average, and 0.5 eV too high on germanium. Barriers for holes were 0.7 eV too high on average, and Al₂O₃'s and HfO₂'s on silicon 0.9 to 2.3 eV too high. Nine of the alloy channels weren't compared, SiGe among them. The channel's gap, which the barrier for electrons subtracts, is unchecked, as are the density, the permittivity and the bonds.", "properties": {}}, "caveats": ["The potential feels no long-range field, and it sets where the ions near the interface end up, and so the interface's dipole. Melting eight pairs again in r²SCAN moved their mean barriers by up to 0.7 eV, and the standard errors leave that out.", "A stack has a gap if r²SCAN gives it over 0.3 eV at its one k-point. The others are averaged in, and the mean is unsound if they are the majority.", "By our own rule, a cell is partly crystallised if its cations' strongest Bragg peak is over half a perfect crystal's. Glassy ones have 0.15 to 0.4 of it, and some lie between.", "The hybrid's gaps of these glasses can miss those of real films by about 2 eV either way. Silica's is 9.9 eV against a measured 8.9 (Afanas'ev and Stesmans, 2000)."], "this_stack": {"electron_barrier_ev": 2.402, "hole_barrier_ev": 2.123, "r2scan_gap_at_one_k_point_ev": 1.811}, "mean_of_all_stacks": {"electron_barrier_ev": 1.758, "hole_barrier_ev": 2.765, "percent_with_a_gap": 100.0}, "partly_crystallised": false, "strongest_bragg_peak_of_the_cations": 0.142, "mean_atom_of_the_channel_faces": {"bonds_to_insulator_anions": 2.062, "bonds_to_insulator_cations": 0.062, "bonds_along_the_face": 0.0, "share_with_under_four_bonds": 0.062}, "largest_force_left_ev_angstrom": 0.304, "quench_ps": 13.8, "structure_from_learned_potential": {"lattice_angstrom": [[11.115, 0.0, 0.0], [0.0, 11.115, 0.0], [0.0, 0.0, 35.294]], "sites_fractional": [["Ga", 0.0214, 0.0166, 0.3912], ["Ga", 0.2327, 0.2449, 0.3942], ["Ga", 0.0564, 0.55, 0.3933], ["Ga", 0.2702, 0.7665, 0.3876], ["Ga", 0.4785, 0.9829, 0.3871], ["Ga", 0.7054, 0.2085, 0.3986], ["Ga", 0.4513, 0.4489, 0.4034], ["Ga", 0.7978, 0.808, 0.3956], ["P", 0.1292, 0.3856, 0.3554], ["As", 0.3651, 0.1279, 0.3528], ["P", 0.1341, 0.8839, 0.3521], ["As", 0.3859, 0.6121, 0.3569], ["P", 0.6162, 0.3698, 0.363], ["As", 0.8702, 0.1318, 0.3571], ["P", 0.6349, 0.8792, 0.3552], ["As", 0.885, 0.6391, 0.3573], ["Ga", 0.003, 0.2582, 0.3169], ["Ga", 0.2472, 0.0035, 0.3123], ["Ga", 0.0093, 0.7556, 0.3144], ["Ga", 0.2508, 0.5027, 0.3149], ["Ga", 0.5045, 0.2505, 0.316], ["Ga", 0.7491, 0.0051, 0.3148], ["Ga", 0.5116, 0.7464, 0.3169], ["Ga", 0.7499, 0.5045, 0.3177], ["P", 0.125, 0.125, 0.2756], ["As", 0.375, 0.375, 0.2756], ["P", 0.125, 0.625, 0.2756], ["As", 0.375, 0.875, 0.2756], ["P", 0.625, 0.125, 0.2756], ["As", 0.875, 0.375, 0.2756], ["P", 0.625, 0.625, 0.2756], ["As", 0.875, 0.875, 0.2756], ["Ga", 0.0044, 0.0, 0.2362], ["Ga", 0.2456, 0.25, 0.2362], ["Ga", 0.0044, 0.5, 0.2362], ["Ga", 0.2456, 0.75, 0.2362], ["Ga", 0.5044, 0.0, 0.2362], ["Ga", 0.7456, 0.25, 0.2362], ["Ga", 0.5044, 0.5, 0.2362], ["Ga", 0.7456, 0.75, 0.2362], ["P", 0.125, 0.375, 0.1968], ["As", 0.375, 0.125, 0.1968], ["P", 0.125, 0.875, 0.1968], ["As", 0.375, 0.625, 0.1968], ["P", 0.625, 0.375, 0.1968], ["As", 0.875, 0.125, 0.1968], ["P", 0.625, 0.875, 0.1968], ["As", 0.875, 0.625, 0.1968], ["Ga", 0.0044, 0.25, 0.1575], ["Ga", 0.2456, 0.0, 0.1575], ["Ga", 0.0044, 0.75, 0.1575], ["Ga", 0.2456, 0.5, 0.1575], ["Ga", 0.5044, 0.25, 0.1575], ["Ga", 0.7456, 0.0, 0.1575], ["Ga", 0.5044, 0.75, 0.1575], ["Ga", 0.7456, 0.5, 0.1575], ["P", 0.125, 0.125, 0.1181], ["As", 0.375, 0.375, 0.1181], ["P", 0.125, 0.625, 0.1181], ["As", 0.375, 0.875, 0.1181], ["P", 0.625, 0.125, 0.1181], ["As", 0.875, 0.375, 0.1181], ["P", 0.625, 0.625, 0.1181], ["As", 0.875, 0.875, 0.1181], ["Ga", 0.0085, 0.9952, 0.078], ["Ga", 0.2485, 0.2479, 0.0781], ["Ga", 0.0062, 0.5027, 0.0789], ["Ga", 0.2576, 0.7378, 0.079], ["Ga", 0.5043, 0.9992, 0.079], ["Ga", 0.7525, 0.2444, 0.0786], ["Ga", 0.5055, 0.5002, 0.0776], ["Ga", 0.751, 0.7471, 0.0773], ["P", 0.124, 0.3742, 0.0412], ["As", 0.3781, 0.1205, 0.037], ["P", 0.1371, 0.8657, 0.0411], ["As", 0.3704, 0.6096, 0.037], ["P", 0.6316, 0.3702, 0.0399], ["As", 0.8952, 0.1305, 0.0367], ["P", 0.6277, 0.8757, 0.0374], ["As", 0.889, 0.6311, 0.0358], ["Ga", 0.0117, 0.277, 0.991], ["Ga", 0.276, 0.9623, 0.0012], ["Ga", 0.0405, 0.7429, 0.9955], ["Ga", 0.2004, 0.4777, 0.9877], ["Ga", 0.5218, 0.2352, 0.9998], ["Ga", 0.7236, 0.0414, 0.0085], ["Ga", 0.4882, 0.7567, 0.003], ["Ga", 0.7851, 0.469, 0.0045], ["O", 0.8292, 0.4565, 0.8954], ["O", 0.9008, 0.6476, 0.6431], ["Ca", 0.9103, 0.6653, 0.7082], ["Ca", 0.2142, 0.6868, 0.4776], ["Ca", 0.8437, 0.6178, 0.5403], ["O", 0.2979, 0.2952, 0.5546], ["O", 0.3658, 0.4211, 0.6162], ["Ca", 0.116, 0.4067, 0.5576], ["O", 0.8536, 0.2644, 0.6594], ["Ca", 0.7154, 0.3314, 0.5204], ["Si", 0.4118, 0.4007, 0.9316], ["O", 0.9814, 0.4731, 0.7255], ["Si", 0.9808, 0.4797, 0.4778], ["O", 0.7475, 0.7335, 0.4394], ["Ca", 0.6605, 0.5565, 0.7751], ["O", 0.673, 0.6428, 0.8981], ["O", 0.6425, 0.4443, 0.6448], ["O", 0.2698, 0.5156, 0.7574], ["O", 0.4937, 0.4235, 0.7795], ["Ca", 0.7018, 0.8502, 0.7403], ["O", 0.7432, 0.4656, 0.5663], ["Ca", 0.8501, 0.4403, 0.6164], ["Ca", 0.0855, 0.1629, 0.4814], ["Si", 0.4013, 0.1112, 0.8308], ["O", 0.8426, 0.1728, 0.8954], ["O", 0.5431, 0.4615, 0.9203], ["Ca", 0.1828, 0.5412, 0.7012], ["O", 0.4356, 0.2802, 0.957], ["Si", 0.2512, 0.9391, 0.5093], ["O", 0.2677, 0.0804, 0.4973], ["O", 0.9603, 0.1025, 0.5262], ["O", 0.0, 0.128, 0.9512], ["O", 0.3155, 0.1548, 0.7933], ["Si", 0.0615, 0.9896, 0.9441], ["O", 0.1631, 0.5379, 0.8751], ["O", 0.7685, 0.1739, 0.564], ["O", 0.5529, 0.9452, 0.566], ["Si", 0.4933, 0.5443, 0.4901], ["O", 0.7183, 0.7516, 0.7994], ["O", 0.2011, 0.012, 0.9554], ["O", 0.3417, 0.3379, 0.4241], ["Ca", 0.0385, 0.1936, 0.6415], ["O", 0.8859, 0.5961, 0.7798], ["Ca", 0.4283, 0.0924, 0.5484], ["Si", 0.3048, 0.014, 0.7765], ["O", 0.8591, 0.8218, 0.5311], ["O", 0.0014, 0.5688, 0.5803], ["Ca", 0.1078, 0.893, 0.8379], ["O", 0.2169, 0.7223, 0.8282], ["O", 0.5921, 0.2566, 0.7044], ["Ca", 0.4865, 0.7761, 0.8298], ["O", 0.4748, 0.2168, 0.5996], ["O", 0.3751, 0.6769, 0.8791], ["Ca", 0.9054, 0.904, 0.6449], ["O", 0.5303, 0.1785, 0.4945], ["O", 0.3545, 0.9835, 0.7352], ["Si", 0.9796, 0.1524, 0.9021], ["Si", 0.7591, 0.5553, 0.8705], ["Ca", 0.6227, 0.2353, 0.7697], ["O", 0.0578, 0.0163, 0.6705], ["O", 0.7989, 0.3739, 0.7648], ["O", 0.5591, 0.8319, 0.695], ["O", 0.517, 0.6831, 0.6035], ["O", 0.3534, 0.3545, 0.8926], ["Ca", 0.1088, 0.6363, 0.7814], ["Si", 0.6153, 0.1153, 0.4633], ["O", 0.8379, 0.4701, 0.4899], ["O", 0.122, 0.8804, 0.4948], ["Ca", 0.1699, 0.3543, 0.8374], ["O", 0.8752, 0.8753, 0.7084], ["O", 0.0753, 0.2488, 0.8862], ["Ca", 0.7562, 0.3954, 0.699], ["O", 0.7106, 0.5354, 0.9641], ["Si", 0.3904, 0.5275, 0.7814], ["Ca", 0.7494, 0.5335, 0.4347], ["Ca", 0.4596, 0.7821, 0.5501], ["O", 0.967, 0.4792, 0.4313], ["Ca", 0.8064, 0.0926, 0.7001], ["Ca", 0.5503, 0.8158, 0.4587], ["Ca", 0.3706, 0.7816, 0.7104], ["O", 0.965, 0.7998, 0.8049], ["O", 0.3472, 0.5421, 0.4908], ["O", 0.5699, 0.0973, 0.4177], ["Ca", 0.7293, 0.9763, 0.5381], ["O", 0.0404, 0.0096, 0.897], ["O", 0.3723, 0.8502, 0.9791], ["Ca", 0.4684, 0.3917, 0.6753], ["Si", 0.0264, 0.6534, 0.6184], ["Ca", 0.2047, 0.9615, 0.6265], ["Ca", 0.9306, 0.8049, 0.4727], ["Ca", 0.3316, 0.6457, 0.6294], ["Ca", 0.5569, 0.4877, 0.5867], ["O", 0.1615, 0.6645, 0.4153], ["Ca", 0.5034, 0.3891, 0.8473], ["O", 0.3439, 0.8469, 0.6475], ["O", 0.0671, 0.373, 0.4943], ["O", 0.554, 0.6698, 0.5031], ["O", 0.1231, 0.7195, 0.7239], ["O", 0.3231, 0.1024, 0.8683], ["Ca", 0.7417, 0.3034, 0.9297], ["O", 0.1707, 0.9654, 0.7831], ["O", 0.3336, 0.4977, 0.9551], ["Si", 0.6128, 0.5878, 0.9361], ["O", 0.6848, 0.0272, 0.6536], ["O", 0.9504, 0.0502, 0.5973], ["O", 0.5236, 0.6834, 0.9555], ["O", 0.538, 0.5166, 0.4447], ["O", 0.2428, 0.2062, 0.6234], ["Si", 0.3423, 0.2849, 0.5998], ["O", 0.858, 0.6495, 0.8526], ["O", 0.0062, 0.866, 0.9591], ["Ca", 0.5309, 0.0496, 0.7036], ["O", 0.1173, 0.1367, 0.4162], ["O", 0.8787, 0.3631, 0.9749], ["Si", 0.2682, 0.6144, 0.8547], ["O", 0.4063, 0.9679, 0.8112], ["O", 0.3976, 0.5847, 0.6846], ["O", 0.029, 0.419, 0.7981], ["O", 0.2539, 0.9368, 0.5565], ["Si", 0.9252, 0.449, 0.7678], ["O", 0.5349, 0.4309, 0.5158], ["O", 0.675, 0.0514, 0.7463], ["O", 0.6469, 0.1469, 0.9776], ["O", 0.7226, 0.2155, 0.4516], ["Ca", 0.0696, 0.9126, 0.7265], ["O", 0.9189, 0.9084, 0.4163], ["Si", 0.8539, 0.7094, 0.8103], ["Ca", 0.3173, 0.6955, 0.9395], ["O", 0.9794, 0.2819, 0.5812], ["Ca", 0.0272, 0.9068, 0.5542], ["O", 0.459, 0.658, 0.7801], ["O", 0.0534, 0.7964, 0.6089], ["O", 0.7207, 0.5975, 0.7161], ["O", 0.3955, 0.8584, 0.4115], ["Si", 0.9154, 0.1571, 0.5668], ["Ca", 0.0216, 0.4693, 0.9164], ["Ca", 0.6006, 0.6419, 0.6694], ["O", 0.1227, 0.6217, 0.9687], ["O", 0.3357, 0.5093, 0.8268], ["O", 0.6698, 0.5002, 0.839], ["O", 0.5217, 0.1902, 0.8296], ["Ca", 0.3703, 0.317, 0.4933], ["O", 0.1373, 0.5898, 0.6404], ["O", 0.3567, 0.845, 0.4955], ["Ca", 0.5409, 0.8867, 0.6306], ["Ca", 0.6726, 0.2046, 0.6258], ["Ca", 0.2579, 0.1912, 0.92], ["O", 0.0232, 0.6138, 0.4918], ["O", 0.6558, 0.9838, 0.4776], ["O", 0.13, 0.3484, 0.9584]]}, "structure_after_r2scan": {"lattice_angstrom": [[11.115, 0.0, 0.0], [0.0, 11.115, 0.0], [0.0, 0.0, 35.294]], "sites_fractional": [["Ga", 0.0097, 0.0109, 0.3908], ["Ga", 0.222, 0.2382, 0.3933], ["Ga", 0.0437, 0.5422, 0.3926], ["Ga", 0.26, 0.7596, 0.3877], ["Ga", 0.4686, 0.9763, 0.3858], ["Ga", 0.6936, 0.202, 0.3993], ["Ga", 0.4407, 0.4439, 0.4015], ["Ga", 0.7844, 0.8033, 0.3937], ["P", 0.1225, 0.3822, 0.3546], ["As", 0.3582, 0.1245, 0.3523], ["P", 0.1274, 0.8809, 0.3523], ["As", 0.3796, 0.6093, 0.3561], ["P", 0.6089, 0.3645, 0.3627], ["As", 0.8619, 0.1317, 0.3573], ["P", 0.6274, 0.8777, 0.3535], ["As", 0.8788, 0.6374, 0.3562], ["Ga", 0.9991, 0.2544, 0.3167], ["Ga", 0.2422, 0.9992, 0.3121], ["Ga", 0.0066, 0.7526, 0.3142], ["Ga", 0.2462, 0.499, 0.3145], ["Ga", 0.5007, 0.2464, 0.3159], ["Ga", 0.7461, 0.0033, 0.3145], ["Ga", 0.5072, 0.7429, 0.3163], ["Ga", 0.7465, 0.5013, 0.3178], ["P", 0.125, 0.125, 0.2756], ["As", 0.375, 0.375, 0.2756], ["P", 0.125, 0.625, 0.2756], ["As", 0.375, 0.875, 0.2756], ["P", 0.625, 0.125, 0.2756], ["As", 0.875, 0.375, 0.2756], ["P", 0.625, 0.625, 0.2756], ["As", 0.875, 0.875, 0.2756], ["Ga", 0.0044, 0.0, 0.2362], ["Ga", 0.2456, 0.25, 0.2362], ["Ga", 0.0044, 0.5, 0.2362], ["Ga", 0.2456, 0.75, 0.2362], ["Ga", 0.5044, 0.0, 0.2362], ["Ga", 0.7456, 0.25, 0.2362], ["Ga", 0.5044, 0.5, 0.2362], ["Ga", 0.7456, 0.75, 0.2362], ["P", 0.125, 0.375, 0.1968], ["As", 0.375, 0.125, 0.1968], ["P", 0.125, 0.875, 0.1968], ["As", 0.375, 0.625, 0.1968], ["P", 0.625, 0.375, 0.1968], ["As", 0.875, 0.125, 0.1968], ["P", 0.625, 0.875, 0.1968], ["As", 0.875, 0.625, 0.1968], ["Ga", 0.0044, 0.25, 0.1575], ["Ga", 0.2456, 0.0, 0.1575], ["Ga", 0.0044, 0.75, 0.1575], ["Ga", 0.2456, 0.5, 0.1575], ["Ga", 0.5044, 0.25, 0.1575], ["Ga", 0.7456, 0.0, 0.1575], ["Ga", 0.5044, 0.75, 0.1575], ["Ga", 0.7456, 0.5, 0.1575], ["P", 0.125, 0.125, 0.1181], ["As", 0.375, 0.375, 0.1181], ["P", 0.125, 0.625, 0.1181], ["As", 0.375, 0.875, 0.1181], ["P", 0.625, 0.125, 0.1181], ["As", 0.875, 0.375, 0.1181], ["P", 0.625, 0.625, 0.1181], ["As", 0.875, 0.875, 0.1181], ["Ga", 0.0088, 0.9964, 0.0786], ["Ga", 0.245, 0.2501, 0.0777], ["Ga", 0.003, 0.5052, 0.0786], ["Ga", 0.2559, 0.7395, 0.0787], ["Ga", 0.5003, 0.0017, 0.0784], ["Ga", 0.7528, 0.2447, 0.0796], ["Ga", 0.5029, 0.5042, 0.0781], ["Ga", 0.7473, 0.7474, 0.0775], ["P", 0.1158, 0.3737, 0.0406], ["As", 0.3708, 0.1229, 0.0357], ["P", 0.1324, 0.8677, 0.0414], ["As", 0.3665, 0.6093, 0.0368], ["P", 0.6328, 0.373, 0.043], ["As", 0.8922, 0.1292, 0.0378], ["P", 0.6212, 0.8726, 0.0383], ["As", 0.8821, 0.6304, 0.0353], ["Ga", 0.9919, 0.2759, 0.9914], ["Ga", 0.2633, 0.9665, 0.9991], ["Ga", 0.0344, 0.7424, 0.9967], ["Ga", 0.1799, 0.4712, 0.9854], ["Ga", 0.5292, 0.2349, 0.0045], ["Ga", 0.7245, 0.0311, 0.0108], ["Ga", 0.477, 0.7625, 0.0026], ["Ga", 0.7722, 0.472, 0.0029], ["O", 0.78, 0.4397, 0.8919], ["O", 0.8623, 0.6329, 0.6385], ["Ca", 0.8708, 0.6387, 0.7038], ["Ca", 0.1843, 0.6709, 0.4768], ["Ca", 0.8173, 0.6014, 0.5367], ["O", 0.2728, 0.2714, 0.5487], ["O", 0.3403, 0.4198, 0.6045], ["Ca", 0.0809, 0.3739, 0.5606], ["O", 0.8105, 0.2339, 0.6572], ["Ca", 0.6894, 0.3173, 0.5158], ["Si", 0.4143, 0.3997, 0.9349], ["O", 0.9389, 0.4441, 0.721], ["Si", 0.9559, 0.4665, 0.4757], ["O", 0.7278, 0.7261, 0.4364], ["Ca", 0.6227, 0.5301, 0.7702], ["O", 0.6619, 0.6521, 0.897], ["O", 0.6068, 0.4148, 0.6388], ["O", 0.2337, 0.498, 0.7561], ["O", 0.4568, 0.4009, 0.7786], ["Ca", 0.6601, 0.8269, 0.7368], ["O", 0.7142, 0.4519, 0.5616], ["Ca", 0.8108, 0.4171, 0.6126], ["Ca", 0.0571, 0.1516, 0.4805], ["Si", 0.3491, 0.1161, 0.8209], ["O", 0.8006, 0.1519, 0.8995], ["O", 0.5153, 0.4891, 0.9159], ["Ca", 0.1443, 0.5114, 0.6986], ["O", 0.4945, 0.3063, 0.9593], ["Si", 0.2175, 0.9222, 0.5075], ["O", 0.2358, 0.0627, 0.4961], ["O", 0.9249, 0.089, 0.5238], ["O", 0.9752, 0.1213, 0.9514], ["O", 0.2936, 0.1378, 0.7767], ["Si", 0.0442, 0.9873, 0.9438], ["O", 0.1327, 0.5007, 0.8748], ["O", 0.723, 0.1553, 0.5599], ["O", 0.5119, 0.9306, 0.5643], ["Si", 0.4718, 0.5354, 0.4875], ["O", 0.6825, 0.7291, 0.7964], ["O", 0.1844, 0.0175, 0.9535], ["O", 0.3316, 0.3331, 0.4218], ["Ca", 0.9942, 0.1688, 0.6381], ["O", 0.8453, 0.5727, 0.7746], ["Ca", 0.39, 0.0805, 0.5463], ["Si", 0.2684, 0.9896, 0.7717], ["O", 0.8245, 0.806, 0.529], ["O", 0.9677, 0.5415, 0.5781], ["Ca", 0.0722, 0.8699, 0.8311], ["O", 0.1617, 0.6903, 0.8287], ["O", 0.545, 0.2325, 0.6998], ["Ca", 0.4971, 0.7111, 0.8338], ["O", 0.4144, 0.1933, 0.6051], ["O", 0.3339, 0.6572, 0.8781], ["Ca", 0.8638, 0.8734, 0.6406], ["O", 0.5025, 0.166, 0.4918], ["O", 0.3268, 0.9374, 0.7339], ["Si", 0.9394, 0.1396, 0.9035], ["Si", 0.7228, 0.5483, 0.8681], ["Ca", 0.5725, 0.2112, 0.7648], ["O", 0.0215, 0.9868, 0.6651], ["O", 0.7541, 0.3525, 0.7621], ["O", 0.5236, 0.7997, 0.6911], ["O", 0.4831, 0.6668, 0.601], ["O", 0.3554, 0.3289, 0.9004], ["Ca", 0.0691, 0.6089, 0.7783], ["Si", 0.5932, 0.1038, 0.4621], ["O", 0.8114, 0.4567, 0.4855], ["O", 0.088, 0.8663, 0.4928], ["Ca", 0.1254, 0.3278, 0.8321], ["O", 0.8339, 0.8498, 0.7041], ["O", 0.0227, 0.2454, 0.8861], ["Ca", 0.7123, 0.3651, 0.6953], ["O", 0.6889, 0.5356, 0.9636], ["Si", 0.3545, 0.5058, 0.7804], ["Ca", 0.7326, 0.5263, 0.4307], ["Ca", 0.4217, 0.7669, 0.5478], ["O", 0.9511, 0.4665, 0.429], ["Ca", 0.7668, 0.0627, 0.6963], ["Ca", 0.532, 0.799, 0.4569], ["Ca", 0.3372, 0.7466, 0.7082], ["O", 0.9281, 0.7783, 0.7983], ["O", 0.3261, 0.5331, 0.487], ["O", 0.5571, 0.0919, 0.4156], ["Ca", 0.6899, 0.9556, 0.5376], ["O", 0.0141, 0.0043, 0.8971], ["O", 0.3576, 0.851, 0.9787], ["Ca", 0.4283, 0.3592, 0.6658], ["Si", 0.9903, 0.63, 0.6149], ["Ca", 0.1622, 0.914, 0.6231], ["Ca", 0.9014, 0.796, 0.4711], ["Ca", 0.2951, 0.6169, 0.6256], ["Ca", 0.5286, 0.4797, 0.5801], ["O", 0.149, 0.6569, 0.4137], ["Ca", 0.4684, 0.37, 0.8469], ["O", 0.3063, 0.8155, 0.6458], ["O", 0.0385, 0.3601, 0.4939], ["O", 0.5306, 0.6589, 0.5033], ["O", 0.079, 0.6901, 0.7206], ["O", 0.25, 0.1589, 0.8513], ["Ca", 0.7042, 0.2906, 0.9329], ["O", 0.1292, 0.9526, 0.7769], ["O", 0.323, 0.4838, 0.9587], ["Si", 0.5982, 0.5972, 0.935], ["O", 0.6401, 0.0027, 0.6508], ["O", 0.8978, 0.0266, 0.5937], ["O", 0.5135, 0.6963, 0.9546], ["O", 0.5225, 0.5174, 0.4425], ["O", 0.1745, 0.2506, 0.6163], ["Si", 0.3003, 0.2817, 0.5946], ["O", 0.83, 0.6253, 0.8472], ["O", 0.9951, 0.864, 0.9609], ["Ca", 0.4886, 0.0241, 0.6999], ["O", 0.1058, 0.1321, 0.4154], ["O", 0.8606, 0.3624, 0.9732], ["Si", 0.2285, 0.5896, 0.8543], ["O", 0.3435, 0.9648, 0.8134], ["O", 0.3597, 0.5496, 0.6805], ["O", 0.9854, 0.3954, 0.7938], ["O", 0.2178, 0.918, 0.5549], ["Si", 0.8824, 0.4244, 0.7633], ["O", 0.5101, 0.418, 0.5119], ["O", 0.6332, 0.0276, 0.742], ["O", 0.6459, 0.1379, 0.9823], ["O", 0.7047, 0.2025, 0.4527], ["Ca", 0.0291, 0.8842, 0.7222], ["O", 0.9043, 0.903, 0.4149], ["Si", 0.8195, 0.6864, 0.8051], ["Ca", 0.3057, 0.6858, 0.9402], ["O", 0.9293, 0.2606, 0.5799], ["Ca", 0.9898, 0.8936, 0.5511], ["O", 0.4266, 0.6343, 0.7792], ["O", 0.0188, 0.7717, 0.6037], ["O", 0.6822, 0.5663, 0.7115], ["O", 0.3865, 0.8526, 0.4101], ["Si", 0.8692, 0.1372, 0.5638], ["Ca", 0.9792, 0.4411, 0.9116], ["Ca", 0.562, 0.6126, 0.6654], ["O", 0.1195, 0.6241, 0.9707], ["O", 0.3016, 0.4885, 0.826], ["O", 0.6146, 0.5168, 0.8387], ["O", 0.4786, 0.1773, 0.8247], ["Ca", 0.3466, 0.309, 0.4895], ["O", 0.0991, 0.5701, 0.6388], ["O", 0.3214, 0.8272, 0.4935], ["Ca", 0.501, 0.8613, 0.628], ["Ca", 0.6293, 0.1807, 0.6235], ["Ca", 0.2111, 0.1995, 0.9133], ["O", 0.9933, 0.6024, 0.4895], ["O", 0.6286, 0.9703, 0.4759], ["O", 0.1065, 0.3431, 0.9568]]}, "definitions": "The barrier for holes is the channel's valence edge less the insulator's, and that for electrons is the insulator's conduction edge less the channel's. By our own rule, the glass's valence edge passes over one filled level for every 20 anions, which in oxides usually puts it 0.2 to 0.7 eV under the highest, and with nitrogen can put it further. Its conduction edge passes over up to as many empty levels that are spread over fewer than ten atoms.", "run_times": ["r²SCAN and HSE06 on the channel's crystal in our DFT code (8 atoms): 49 s on 16 vCPUs (AMD EPYC).", "melt, quench and vibrations of the glass with PET-MAD, 6 runs (115 atoms): 1,193 to 2,113 s each on 4 vCPUs (Intel Xeon).", "r²SCAN relaxation of the glass in our DFT code, 6 runs (115 atoms): 186 to 749 s each on 16 vCPUs (AMD EPYC).", "levels of the glass in our DFT code, once with HSE06 and twice with dielectric-dependent PBE0, 6 runs (115 atoms): 310 to 515 s each on 16 vCPUs (AMD EPYC).", "melt and quench of the insulator on the channel with PET-MAD, 10 runs (238 atoms): 510 to 1,295 s each on 16 vCPUs (AMD EPYC, Intel Xeon).", "r²SCAN relaxation of the stack in our DFT code, 10 runs (238 atoms): 265 to 829 s each on 16 vCPUs (AMD EPYC, Intel Xeon)."]}